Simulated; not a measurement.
{"material": "amorphous Si₅₇Ca₂₇Ge₁₆ oxide", "family": "silicate glasses and oxynitrides", "design": {"base": "Si", "second": "Ca", "second_percent": 27, "third": "Ge", "third_percent": 16, "fourth": null, "fourth_percent": 0, "nitrogen": 0}, "nominal_atomic_percent": {"Ca": 9.89, "Ge": 5.86, "O": 63.37, "Si": 20.88}, "method": "One cell of this glass, which learned potentials quenched from the melt and DFT then relaxed. One cell's values scatter about the glass's. Springs kept the hot anions from pairing. So fast a quench leaves more disorder than a real glass has, and the composition may really crystallise or unmix. VASP then calculated the cells in r²SCAN+rVV10 at one k-point, without spin. A cell counts as relaxed if no force is over 0.15 eV/Å. A learned potential proposes how the ions follow a strain or a field, and directions in which it slides are pinned. That can leave one cell's modulus a fifth too high. The moduli are Voigt's averages, an upper bound. Neighbours are counted within 1.32 times the cation's usual distance to its three nearest anions, and their means are over the cations. The mean bond length averages each kind of bond's median. The formation energy is from the elements' crystals and molecules, whose runs had their own cutoff and k-meshes, with no correction. The electrons' responses are plain r²SCAN's. The spectrum is of independent electrons on a finer mesh, with the empty bands raised by HSE06's shift. Tauc's line is fitted where α is 30,000 to 200,000 per cm, and no gap is given where it ends well below the cells' lowest transitions. The index is at 633 nm, from ε∞ in a finite field, with that spectrum's dispersion.", "check_against_measurements": {"summary": "Against measurements on dense films and bulk glasses of oxides and oxynitrides, this method's mean error, and its root-mean-square error in a change, were: density 1% low and 5% (45 cases); Young's modulus 18% low and 21% (29 cases); index 1% high and 3% (34 cases); dielectric constant κ 3% low and 37% (76 cases); Tauc gap 13% low and 23% (31 cases, and 1 with no value). Over amorphous materials of all sorts, they were 1% high and 2% for 50 bond lengths, and 1% high and 13% for 53 coordination numbers. No formation energy or thermal conductivity was compared.", "properties": {"density": {"bar": "met", "least_change_taken_as_resolved": "12%"}, "Young's modulus": {"bar": "missed, with an error in a change of 21% (23% among films), against a bar of 11% and 64% for predicting no change", "least_change_taken_as_resolved": "26%"}, "refractive index": {"bar": "missed, with an error in a change of 4.1% among films, against a bar of 3.5% and 19% for predicting no change", "least_change_taken_as_resolved": "7%"}, "dielectric constant κ": {"bar": "missed, with an error in a change of 37% (45% among films), against a bar of 15% and 90% for predicting no change", "least_change_taken_as_resolved": "45%"}, "Tauc gap": {"bar": "missed, with an error in a change of 23%, against a bar of 9% and 39% for predicting no change", "least_change_taken_as_resolved": "26%"}, "mean bond length": {"bar": "missed, with an error in a change of 2.7% among films, against a bar of 2% and 22% for predicting no change", "least_change_taken_as_resolved": "4%"}, "mean coordination number": {"bar": "missed, with an error in a change of 13% (15% among films), against a bar of 10% and 69% for predicting no change", "least_change_taken_as_resolved": "17%"}}}, "atoms_in_the_cell": {"Ca": 10, "Ge": 6, "O": 64, "Si": 21}, "density_g_per_cm3": 2.841, "youngs_modulus_gpa": 60.134, "mean_coordination": 4.649, "mean_bond_length_angstrom": 1.943, "formation_energy_ev_per_atom": -2.866, "static_dielectric_constant": 6.666, "refractive_index": 1.591, "tauc_gap_ev": 5.948, "bulk_modulus_gpa": 43.019, "shear_modulus_gpa": 23.73, "electronic_dielectric_constant": 2.493, "hse06_gap_between_levels_at_gamma_ev": 5.275, "failures": [], "structure_from_the_learned_potential": {"cubic_cell_side_angstrom": 11.269, "positions_angstrom": {"Ca": [[4.149, 10.027, 9.678], [6.095, 7.239, 9.243], [2.097, 2.402, 9.844], [0.078, 10.534, 10.247], [11.267, 10.593, 2.852], [6.057, 1.647, 11.078], [8.003, 0.445, 8.66], [0.664, 7.469, 2.633], [8.483, 3.047, 6.49], [2.968, 4.894, 1.025]], "Ge": [[6.625, 4.711, 1.278], [1.603, 5.395, 7.416], [3.962, 7.488, 6.895], [10.43, 6.826, 8.797], [9.728, 8.25, 0.223], [9.841, 2.234, 11.03]], "O": [[8.398, 8.901, 5.718], [4.673, 7.838, 10.988], [5.564, 4.857, 8.847], [8.791, 10.134, 3.289], [2.065, 10.226, 6.236], [10.529, 8.223, 9.876], [1.61, 3.056, 0.769], [9.003, 0.955, 6.666], [7.884, 5.504, 2.359], [2.38, 2.532, 5.309], [7.389, 6.03, 4.88], [7.617, 1.165, 3.535], [1.243, 1.848, 3.105], [5.219, 5.145, 2.335], [3.006, 7.893, 5.497], [10.516, 1.655, 1.401], [0.805, 4.285, 3.922], [1.914, 3.657, 7.643], [0.302, 0.542, 7.202], [1.655, 9.316, 3.673], [9.751, 10.001, 7.663], [4.458, 8.655, 2.3], [10.43, 10.515, 5.15], [4.758, 2.656, 9.264], [9.239, 5.734, 9.452], [6.884, 2.3, 7.958], [3.994, 11.26, 2.22], [6.469, 10.671, 10.221], [9.141, 10.653, 10.488], [2.922, 9.611, 0.435], [5.625, 2.925, 3.83], [4.444, 3.147, 6.802], [10.356, 8.246, 3.858], [1.92, 10.528, 8.925], [7.426, 11.137, 1.249], [8.248, 1.937, 10.48], [1.472, 0.354, 1.102], [3.709, 0.779, 10.993], [5.277, 4.0, 0.169], [9.922, 5.571, 4.178], [4.35, 8.562, 8.146], [3.092, 4.532, 10.142], [9.879, 3.987, 0.124], [9.862, 6.532, 0.652], [6.199, 10.254, 3.392], [10.472, 3.776, 6.11], [2.567, 7.074, 1.347], [8.142, 3.619, 4.141], [7.098, 3.01, 1.703], [11.176, 1.639, 10.077], [2.775, 1.235, 7.559], [7.472, 5.371, 11.148], [10.916, 9.134, 1.118], [4.792, 5.21, 4.883], [4.002, 10.102, 4.573], [0.67, 5.971, 8.767], [3.198, 6.029, 7.497], [0.798, 5.854, 5.925], [5.628, 6.914, 6.618], [6.59, 4.39, 6.674], [3.21, 3.785, 3.19], [7.635, 8.549, 8.332], [9.85, 7.391, 7.269], [7.992, 8.649, 0.286]], "Si": [[1.888, 3.1, 3.909], [5.725, 3.402, 7.841], [2.597, 9.386, 4.962], [8.807, 8.672, 7.301], [6.1, 5.635, 5.777], [4.724, 4.256, 3.604], [1.777, 11.188, 7.485], [3.683, 8.165, 0.929], [0.864, 1.879, 1.497], [11.057, 4.829, 5.12], [2.927, 2.666, 6.812], [10.197, 11.202, 6.62], [7.137, 2.657, 3.288], [3.062, 11.181, 0.891], [9.117, 5.35, 11.04], [8.372, 5.255, 3.855], [9.444, 9.29, 4.555], [7.742, 10.246, 11.14], [7.502, 10.972, 2.852], [4.64, 10.034, 3.11], [4.607, 4.129, 9.953]]}}, "structure_relaxed_by_dft": {"cubic_cell_side_angstrom": 11.272, "positions_angstrom": {"Ca": [[4.155, 10.024, 9.688], [6.106, 7.242, 9.263], [2.094, 2.406, 9.845], [0.091, 10.534, 10.276], [11.27, 10.604, 2.865], [6.048, 1.648, 11.076], [7.982, 0.429, 8.645], [0.67, 7.48, 2.628], [8.501, 3.062, 6.518], [2.975, 4.899, 1.019]], "Ge": [[6.626, 4.718, 1.271], [1.618, 5.395, 7.428], [3.979, 7.49, 6.898], [10.439, 6.829, 8.805], [9.729, 8.262, 0.225], [9.825, 2.228, 11.034]], "O": [[8.4, 8.903, 5.725], [4.669, 7.852, 10.993], [5.569, 4.852, 8.838], [8.795, 10.133, 3.287], [2.066, 10.198, 6.26], [10.542, 8.229, 9.883], [1.604, 3.063, 0.766], [9.02, 0.97, 6.678], [7.891, 5.502, 2.355], [2.369, 2.522, 5.312], [7.398, 6.03, 4.877], [7.623, 1.166, 3.53], [1.235, 1.855, 3.102], [5.208, 5.15, 2.324], [3.027, 7.886, 5.487], [10.504, 1.649, 1.404], [0.809, 4.292, 3.933], [1.924, 3.65, 7.652], [0.314, 0.54, 7.198], [1.652, 9.323, 3.681], [9.761, 10.001, 7.661], [4.443, 8.664, 2.31], [10.428, 10.52, 5.149], [4.746, 2.653, 9.255], [9.247, 5.728, 9.451], [6.882, 2.289, 7.959], [3.986, 11.269, 2.227], [6.461, 10.672, 10.227], [9.146, 10.644, 10.484], [2.914, 9.619, 0.442], [5.64, 2.939, 3.821], [4.446, 3.143, 6.791], [10.358, 8.245, 3.855], [1.922, 10.54, 8.948], [7.432, 11.139, 1.247], [8.235, 1.923, 10.464], [1.466, 0.359, 1.107], [3.706, 0.787, 11.0], [5.286, 3.997, 0.156], [9.934, 5.579, 4.186], [4.364, 8.575, 8.145], [3.09, 4.535, 10.141], [9.841, 3.981, 0.142], [9.867, 6.538, 0.645], [6.199, 10.262, 3.39], [10.488, 3.795, 6.132], [2.561, 7.076, 1.344], [8.164, 3.621, 4.138], [7.109, 3.011, 1.693], [11.177, 1.64, 10.091], [2.785, 1.221, 7.554], [7.464, 5.407, 11.145], [10.921, 9.146, 1.125], [4.795, 5.218, 4.884], [3.996, 10.118, 4.584], [0.683, 5.976, 8.782], [3.217, 6.031, 7.506], [0.813, 5.868, 5.935], [5.647, 6.916, 6.625], [6.593, 4.38, 6.666], [3.21, 3.786, 3.195], [7.649, 8.552, 8.351], [9.855, 7.387, 7.27], [7.989, 8.652, 0.292]], "Si": [[1.888, 3.102, 3.912], [5.724, 3.396, 7.835], [2.599, 9.38, 4.971], [8.814, 8.672, 7.307], [6.109, 5.634, 5.776], [4.725, 4.263, 3.602], [1.783, 11.182, 7.495], [3.674, 8.174, 0.933], [0.851, 1.884, 1.492], [11.069, 4.845, 5.132], [2.931, 2.656, 6.812], [10.207, 11.208, 6.622], [7.154, 2.663, 3.282], [3.055, 11.191, 0.895], [9.11, 5.358, 11.043], [8.387, 5.261, 3.852], [9.442, 9.288, 4.556], [7.74, 10.247, 11.141], [7.507, 10.975, 2.85], [4.636, 10.043, 3.118], [4.607, 4.128, 9.945]]}}, "run_times": ["melt and quench on the learned potential PET-MAD-S 1.6 (with VASP's single points, to correct its pressure), 6 runs (101 atoms): 4,548 to 9,800 s each on 4 vCPUs (AMD EPYC, Intel Xeon).", "r²SCAN+rVV10 relaxation in VASP, 6 runs (101 atoms): 623 to 1,255 s each on 16 vCPUs (AMD EPYC, Intel Xeon).", "r²SCAN response to a field in VASP, 4 runs (101 atoms): 2,033 to 2,480 s each on 16 vCPUs (AMD EPYC).", "r²SCAN response to a field in VASP (again, by damped steps, as the Born charges had missed their sum rule), 3 runs (101 atoms): 1,984 to 3,430 s each on 16 vCPUs (AMD EPYC).", "r²SCAN+rVV10 force constants in VASP, 4 runs (101 atoms): 878 to 1,350 s each on 16 vCPUs (AMD EPYC, Intel Xeon).", "r²SCAN+rVV10 elastic constants in VASP, 6 runs (101 atoms): 1,693 to 2,226 s each on 16 vCPUs (AMD EPYC, Intel Xeon).", "HSE06 levels in VASP, 4 runs (101 atoms): 174 to 277 s each on 16 vCPUs (AMD EPYC, Intel Xeon).", "r²SCAN optical spectrum in VASP, 4 runs (101 atoms): 584 to 1,038 s each on 16 vCPUs (AMD EPYC, Intel Xeon)."]}